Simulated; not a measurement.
{"formula": "Ag2Cu(SeO3)2", "space_group": "C2/m", "property": "relaxed structure and formation energy", "method": {"name": "r²SCAN+rVV10", "program": "dft", "known_error": "On layered crystals in our tests, it missed measured formation enthalpies by 0.08 eV per atom and volumes by 1.9% on average. Its competing phases and elements may have used any of our builds. Put on one zero, their energies agreed within 0.13 meV per atom in nine of ten, but about one magnetic run in fifty ended in another state."}, "notes": ["The hull is built from a list of measured and predicted phases of these elements, in the same method. Most of those were relaxed by a learned potential and then loosely by DFT, which in a few left the potential's cell as it was.", "In our tests the cohesive energies of 22 transition metals missed by 0.4 eV per atom on average, and a compound carries its elements' errors in proportion.", "A label such as O1 counts that element's sites, in the structure's order.", "The formation energy is relative to fcc Ag, fcc Cu, trigonal Se and O₂ molecules.", "Our list of phases has no other structure of this formula, so none was compared.", "r²SCAN binds monovalent Cu in oxides too weakly against divalent Cu and the metal, by about 0.1 eV for each Cu atom in our test against measurement. So it makes Cu₂O unstable against CuO and Cu, though the real one is stable.", "Its gap is called direct or indirect in the zone of the magnetic cell, which is twice as large as the crystal's primitive cell and folds its bands.", "Without a U, the gap in r²SCAN+rVV10 of a compound with moments on an open d shell can be several times too narrow.", "r²SCAN+rVV10 can choose the wrong magnetic order, or give one to a crystal that really has none."], "caution": "Some of these results are doubtful; see the notes after them.", "values": {"formation_energy_eV_per_atom": -0.643, "energy_above_hull_meV_per_atom": 59, "cohesive_energy_eV_per_atom": 3.64, "band_gap_eV": 1.11, "gap_is_direct": false, "least_direct_gap_eV": 1.13, "density_g_per_cm3": 5.47, "volume_Å3_per_atom": 14.72, "magnetic_order": "antiferromagnetic", "kind_of_order_is_decided_in_this_method": false, "net_moment_μB_per_formula_unit": 0.0, "dimensions_of_bonding": 3, "is_polar": false, "nearest_neighbours_Å": {"Se–O": 1.66, "Cu–O": 1.93, "Ag–O": 2.18}, "neighbours": {"Ag": "5 O (1 at 2.18, 2 at 2.36 and 2 at 2.61 Å) and 1 Ag at 2.99 Å [1 more O at 3.11 Å]", "Cu": "4 O at 1.93 Å [CuO₄ square, angles 85 to 95°]", "Se": "3 O (1 at 1.66 and 2 at 1.74 Å) [SeO₃ trigonal pyramid]", "O1": "1 Se at 1.66 Å and 1 Ag at 2.18 Å (Se–O–Ag 138°)", "O2": "1 Se at 1.74 Å, 1 Cu at 1.93 Å (Se–O–Cu 131°) and 2 Ag at 2.36 and 2.61 Å"}, "shortest_distances_of_other_pairs_Å": {"Ag–Cu": 3.39}, "lowest_mixture_of_other_formulas": [{"formula": "Ag2SeO3", "space_group": "P2_1/c", "share_of_atoms": 0.545, "formation_energy_eV_per_atom": -0.593, "structure_is_from": "the Materials Project"}, {"formula": "CuSeO3", "space_group": "Pbca", "share_of_atoms": 0.455, "formation_energy_eV_per_atom": -0.832, "structure_is_from": "the Materials Project"}], "energy_above_that_mixture_meV_per_atom": 59}, "structure": {"cell": {"a": 11.188, "b": 5.22, "c": 7.699, "beta": 133.9}, "sites": [["Ag", "4i", 0.3908, 0, 0.2327], ["Cu", "2a", 0, 0, 0], ["Se", "4i", 0.251, 0, 0.6817], ["O", "4i", 0.3524, 0, 0.5961], ["O", "8j", 0.1682, 0.2504, 0.1139]], "relaxed_in": "r²SCAN+rVV10", "before_relaxation": {"source": "a calculated one from the Alexandria database", "space_group": "C2/m", "cell": {"a": 11.313, "b": 5.323, "c": 8.096, "beta": 130.81}, "sites": [["Ag", "4i", 0.3766, 0, 0.205], ["Cu", "2a", 0, 0, 0], ["Se", "4i", 0.2649, 0, 0.6946], ["O", "4i", 0.3705, 0, 0.615], ["O", "8j", 0.1667, 0.2485, 0.1195]]}}, "notes_on_the_results": {"notes": ["DFT reaches this structure both by itself and after a learned potential has taken the relaxation's first steps. No distortion of lower symmetry was looked for, except any that an order of spins or orbitals brings, so the crystal may be unstable against one.", "Through its 5 O, Ag shares edges with 2 Ag, 1 Cu and 1 Se, and corners with 2 Cu and 3 Se. Through its 4 O, Cu shares edges with 2 Ag, and corners with 4 Ag and 4 Se. Through its 3 O, Se shares an edge with 1 Ag, and corners with 3 Ag and 2 Cu.", "The crystal's strongest bonds, judged by their lengths, formed layers before its relaxation, and now form a three-dimensional network. A bond that joins them, Ag–Ag, has shortened from 3.63 to 2.99 Å.", "The magnetic order is undecided, since the lowest states are too close to rank with confidence.", "The gap depends on the order: in r²SCAN+rVV10 and on the same k-points, another state, with a net moment of 1.0 μB per formula unit, has a gap that is 0.07 eV narrower."]}, "run_times": {"relaxation_and_ground_state": ["The learned potential PET-MAD, first guess at the structure, which DFT may not use (11 atoms): 14 s on 4 vCPUs (AMD EPYC).", "r²SCAN+rVV10 single point, 7 runs (11 atoms): from 6 s (60 k-points, light settings) to 16 s (60 k-points, spin-polarised) on 4 vCPUs (AMD EPYC), summing to 74 s.", "r²SCAN+rVV10 single point, 13 runs (spin-polarised): from 7 s (11 atoms, 128 k-points, light settings) to 32 s (44 atoms, 32 k-points, light settings) on 16 vCPUs (AMD EPYC), summing to 3.2 min.", "r²SCAN+rVV10 relaxation, 6 runs (spin-polarised): from 6 s (11 atoms, 45 k-points, 2 steps) to 28 s (11 atoms, 108 k-points, 14 steps) on 16 vCPUs (AMD EPYC), summing to 98 s.", "r²SCAN+rVV10 single point with band energies, 3 runs (22 atoms, 128 k-points, spin-polarised): from 23 s (bands at 15 k-points) to 33 s (bands at 63 k-points) on 16 vCPUs (AMD EPYC), summing to 81 s.", "Together these used 1.7 vCPU-hours."]}}